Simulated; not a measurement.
{"formula": "SrSnO3", "space_group": "Cmcm", "property": "point defect", "of": {"defect": "Sb on Sn's site"}, "method": {"name": "HSE06 supercell at one k-point, with the atoms held where r²SCAN left them after a search in PBEsol, and corrected for its size", "program": "VASP 6.6.1, with our DFT code for the band gap and the permittivities, and pydefect 0.10.1 for the correction"}, "notes": ["Charges from +1 to −1 were calculated, in a supercell of 50 atoms whose images lie 9.5 Å apart. There, at one mean-value k-point, away from Γ, VASP relaxed eleven defect structures with PBEsol, and then, with r²SCAN, the best at each charge that the defect held. A relaxation stops, often at its first step in the second functional, once it is predicted to gain under 4 meV more in the first or 8 meV in the second, and that gain is counted. One that runs out of steps may have up to 50 meV left. The size correction (after Kumagai and Oba) uses a static permittivity of 11.0 to 13.3 by axis.", "VASP then ran HSE06 on three of the defect's structures and on the perfect cell, with the atoms held. Those are the states that were stable in r²SCAN or might become so, and the hybrid hasn't tested any other charge. The valence-band top is the perfect cell's highest level, moved by r²SCAN's step from its k-point to the true top, and the gap of 4.1 eV is HSE06's by our DFT code. These values leave out spin–orbit coupling, which hardly changes the ground state's gap.", "Only the nearest neighbours are listed, so longer bonds may be left out.", "The remaining notes are on the crystal's structure and ground state.", "The gap in r²SCAN is typically 20 to 30% too narrow, by our tests."], "caution": "Some of these results are doubtful; see the notes after them.", "values": {"host_band_gap_eV": 4.13, "stable_charges": null, "transition_levels": [{"charges": "+1/-1", "above_valence_band_eV": null, "below_conduction_band_eV": null}]}, "structure": {"cell": {"a": 3.187, "b": 10.78, "c": 7.706}, "sites": [["Sr", "4c", 0, 0.2562, 0.25], ["Sn", "4a", 0, 0, 0], ["O", "4c", 0, 0.9337, 0.25], ["O", "8f", 0, 0.3748, 0.5489]], "relaxed_in": "r²SCAN", "starting_structure": "a calculated one from the Alexandria database"}, "ground_state": {"method": "r²SCAN", "program": "our DFT code", "energy_above_hull_meV_per_atom": 68, "magnetic_order": "none"}, "notes_on_the_results": {"notes": ["As the Fermi level rises through the gap, the defect's charge seems to go from +1 to −1. (+1/−1) isn't settled: at a charge of 0, the study in r²SCAN, with self-interaction taken out, traps its electron, and the hybrid binds it less than that study does, and by under 0.6 eV if at all, on a structure from that study. Whatever that state's energy, the charges +1 and −1 cross 4.04 eV above the valence-band top and 0.08 eV below the conduction-band bottom, so the donor level is at least that deep. The charge of −1 may not be stable at all, since the state at a charge of 0 may lie lower.", "Counting from the valence-band top, the study from r²SCAN's energies, in the same gap, has (+1/0) at 3.64 eV. That study's energy at a charge of 0 isn't plain r²SCAN's, whose self-interaction tends to spread a carrier. The trapped electron's energy is taken from its orbital, as calculated in the same structure without that carrier. Not all of that study's levels are settled.", "At a charge of +1, it has 6 O at 1.99 to 2.04 Å, where Sn had 6 O at 2.05 to 2.12 Å. At a charge of −1, it has 6 O at 2.18 to 2.30 Å, where Sn had 6 O at 2.05 to 2.12 Å.", "With self-interaction taken out, the study in r²SCAN traps an electron 0.49 eV from the conduction-band bottom, at a charge of 0. Methods can differ by half an eV or more on such a carrier, even on one structure.", "These further numbers aren't settled. A state at a charge of 0 isn't counted, since a carrier is bound less than in r²SCAN with its self-interaction taken out. If it is counted, then by HSE06's own states, at +1, 0 and −1, (+1/0) lies 0.16 eV inside the conduction band.", "No starting structure put a second electron into the first one's distortion, so a state with two may lie lower than any here, which would deepen its level or add one.", "HSE06 often makes so wide a gap too narrow, by a few tenths of an eV or, in the widest, by over 2 eV, so levels may lie further from one edge or both than is given, and one just inside the true gap may be missed.", "The remaining notes are on the crystal's structure and ground state.", "The crystal lies 68 meV per atom above another structure of this formula, a measured one (COD 9014162) in space group Pnma."], "on_the_method": {"known_error": "Twenty donors' levels were 0.13 eV from measured ones on average, but the eight deeper than 0.1 eV were 0.3 off and the worst 1.2."}}, "run_times": {"this_property": ["Our DFT code, r²SCAN single point (10 atoms, 80 k-points): 4 s on 4 vCPUs (AMD EPYC).", "Our DFT code, HSE06 single point with band energies (10 atoms, 48 k-points, bands at 1 k-point): 31 s on 16 vCPUs (Intel Xeon).", "Our DFT code, r²SCAN single point with band energies (10 atoms, 144 k-points, bands at 4 k-points): 9 s on 4 vCPUs (Intel Xeon).", "Our DFT code, r²SCAN DFPT Γ-point phonons, permittivity and Born charges with their ground state (10 atoms, 80 k-points, further k-points of its own for the field's response): 31 s on 16 vCPUs (Intel Xeon).", "pydefect, finite-size charge corrections, 17 runs: 1 to 2 s each on 4 vCPUs (AMD EPYC), summing to 32 s.", "Its runs, timed or not, include those on the perfect crystal, and the semilocal search for the defect's structures."]}}